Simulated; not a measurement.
{"formula": "CuPtO2", "space_group": "Pmna", "property": "lattice thermal conductivity", "of": {"temperature_K": 300}, "method": {"name": "the phonons' Boltzmann equation with three-phonon, four-phonon and isotope scattering but none by spins, and wave-like tunnelling between branches, on forces from r²SCAN", "program": "The DFT code, phono3py 4.13 and FourPhonon 1.3, with our own scripts for the force constants", "known_error": "In our test of r²SCAN near 300 K on 44 crystals that are bonded in three dimensions, it lay typically 13% above single crystals' measured values and 50% above polycrystals', and one in ten was off by a factor of 2. None of those was a metal or a magnet, or held hydrogen."}, "notes": ["The conductivity is a mean over directions, for the perfect lattice as it is at 0 K, whether or not that survives to this temperature.", "The force constants were fitted to the forces in 68 randomly displaced supercells, with Born charges found by perturbation theory with PBEsol+U, on the crystal as relaxed in that, with a U of 7 eV on Cu.", "The forces are those of the antiferromagnetic state that was calculated, at 0 K. Heat that the spins carry is left out, and so is their scattering of phonons. That scattering would lower the lattice's part, above all where the spins are disordered. In our test at 300 K, MnF₂, MnO and MnTe, and NiO and Fe₂O₃ with a U, came out at 0.7 to 1.4 times their measured conductivities, but Cr₂O₃ at 3.4 times.", "The strongest bonds set the cubic forces' share, which says little of a loosely held atom.", "The carriers' medians are weighted by the heat that each mode carries, and that of the free path needn't be the product of the other two. These medians follow whichever modes still carry the heat, so more scattering can raise them.", "Branches are counted from the lowest at each wavevector.", "The phonons' mesh has 1,287 wavevectors, and a listed mode's share of the heat is that of all its equivalent wavevectors together. The modes nearest Γ also stand for the longer waves that the mesh misses, so their shares, and those of the lowest frequencies, depend on the mesh.", "The grains' walls are taken to scatter every phonon. The values by axis within one grain include tunnelling.", "The crystal is taken as perfectly ordered, and any mixing of its elements on one kind of site, as in a solid solution, would usually lower the conductivity, and greatly if their masses differ widely.", "The heat capacity and the diffusivity too are the vibrations' alone.", "Wavevectors q are in the reciprocal axes of the conventional cell.", "The values leave out spin–orbit coupling.", "The remaining notes are on the crystal's structure and ground state.", "With spin–orbit coupling a gap in r²SCAN is usually too narrow, so it needn't be nearer the real one than the gap without.", "r²SCAN can choose the wrong magnetic order, or give one to a crystal that really has none."], "caution": "The crystal's structure or ground state is in some doubt; see the notes after the results.", "values": {"conductivity_W_per_m_K": 50, "conductivity_by_axis_W_per_m_K": {"a": 56, "b": 41, "c": 54}, "isotopically_pure_conductivity_W_per_m_K": 52, "conductivity_in_100_nm_grains_W_per_m_K": 19, "conductivity_by_axis_within_one_100_nm_grain_W_per_m_K": {"a": 22, "b": 15, "c": 21}, "frequency_below_which_heat_is_carried_in_100_nm_grains_cm-1": {"50%": 91, "90%": 190}, "percent_of_heat_by_the_lowest_three_branches_in_100_nm_grains": 61, "lattice_thermal_diffusivity_mm2_per_s": 19, "isochoric_heat_capacity_MJ_per_m3_K": 2.71, "heat_carriers": {"median_free_path_nm": 200, "median_speed_km_per_s": 2.5, "median_lifetime_ps": 70, "percent_of_heat_capacity_that_carries_half_the_heat": 2.0}, "frequency_below_which_heat_is_carried_cm-1": {"50%": 62, "90%": 145}, "percent_of_heat_by_frequency_cm-1": {"0 to 20": 8, "20 to 40": 18, "40 to 60": 23, "60 to 80": 20, "80 to 100": 12, "100 to 120": 5, "120 to 140": 4, "140 to 160": 5, "160 to 180": 2, "over 180": 5}, "percent_of_heat_by_branch": {"1": 40, "2": 23, "3": 18, "4": 4, "5": 2, "6": 1, "7 to 24": 11}, "modes_that_carry_the_most_heat": [{"branch": 3, "at": "q = (0, 1/13, 0)", "equivalent_wavevectors": 2, "frequency_cm-1": 27, "speed_km_per_s": 4.4, "lifetime_ps": 440, "percent_of_heat": 1.8}, {"branch": 3, "at": "q = (1/9, 0, 0)", "equivalent_wavevectors": 2, "frequency_cm-1": 42, "speed_km_per_s": 5.9, "lifetime_ps": 190, "percent_of_heat": 1.7}, {"branch": 3, "at": "q = (0, 0, 1/11)", "equivalent_wavevectors": 2, "frequency_cm-1": 31, "speed_km_per_s": 4.3, "lifetime_ps": 340, "percent_of_heat": 1.7}, {"branch": 2, "at": "q = (1/9, 0, 0)", "equivalent_wavevectors": 2, "frequency_cm-1": 15, "speed_km_per_s": 2.2, "lifetime_ps": 1300, "percent_of_heat": 1.7}, {"branch": 3, "at": "q = (1/9, 0, 1/11)", "equivalent_wavevectors": 4, "frequency_cm-1": 52, "speed_km_per_s": 5.3, "lifetime_ps": 120, "percent_of_heat": 1.6}, {"branch": 1, "at": "q = (1/9, 1/13, 1/11)", "equivalent_wavevectors": 8, "frequency_cm-1": 22, "speed_km_per_s": 2.0, "lifetime_ps": 490, "percent_of_heat": 1.6}, {"branch": 3, "at": "q = (1/9, 1/13, 0)", "equivalent_wavevectors": 4, "frequency_cm-1": 49, "speed_km_per_s": 5.3, "lifetime_ps": 130, "percent_of_heat": 1.6}, {"branch": 3, "at": "q = (1/9, 1/13, 1/11)", "equivalent_wavevectors": 8, "frequency_cm-1": 59, "speed_km_per_s": 5.0, "lifetime_ps": 82, "percent_of_heat": 1.6}], "heat_capacity_weighted_anharmonic_linewidth_percent_of_frequency": 0.59, "cubic_forces_at_classical_thermal_displacements_percent_of_harmonic": 15, "four_phonon_percent_of_heat_carrying_phonons_scattering": 13, "tunnelling_percent_of_conductivity": 0}, "structure": {"cell": {"a": 5.236, "b": 4.231, "c": 4.254}, "sites": [["Cu", "2a", 0, 0, 0], ["Pt", "2c", 0.5, 0.5, 0], ["O", "4g", 0.25, 0.2363, 0.25]], "relaxed_in": "r²SCAN", "starting_structure": "a calculated one from the Materials Project"}, "ground_state": {"method": "r²SCAN", "program": "dft", "energy_above_hull_meV_per_atom": 0, "magnetic_order": "antiferromagnetic"}, "notes_on_the_results": {"notes": ["The conductivity would be 21% higher without four-phonon scattering, and 1% lower in the relaxation-time approximation.", "Our own correction for the longest sound waves, which phono3py's mesh samples poorly, gives 9% of the conductivity.", "By the fitted force constants, the lowest optical mode at Γ is 91 cm⁻¹, with 68% of its kinetic energy on Cu and 32% on Pt; and the lowest mode of the waves that double the cell, at q = (1/2, 0, 0), is 57 cm⁻¹, with 64% of its kinetic energy on Pt, 20% on Cu and 17% on O. A mode can be low because its atoms are heavy, so these shares needn't show which atom is held most loosely.", "A separate calculation of its harmonic spectrum, by frozen waves, found no imaginary mode at its own wavevectors.", "The remaining notes are on the crystal's structure and ground state.", "Without a U, the gap in r²SCAN of a compound with moments on an open d shell can be several times too narrow."]}, "run_times": {"this_property": ["Drawing of randomly displaced supercells: 2 s on 4 vCPUs (AMD EPYC).", "r²SCAN single point, 72 runs (spin-polarised): from 16 s (48 atoms, 8 k-points) to 2.3 min (80 atoms, 3×3×3 k-mesh) on 16 vCPUs (AMD EPYC), summing to 42 min.", "PBEsol+U single point, 6 runs (16 atoms, spin-polarised): from 9 s (36 k-points, light settings) to 43 s (256 k-points) on 4 vCPUs (AMD EPYC), summing to 2.0 min.", "PBEsol+U search for the lowest filling of the orbitals, 2 runs (16 atoms, 18 k-points, spin-polarised, light settings): 7 to 12 s each on 4 vCPUs (AMD EPYC).", "PBEsol+U relaxation (16 atoms, 108 k-points, spin-polarised, 5 steps): 15 s on 16 vCPUs (AMD EPYC).", "PBEsol+U single point with band energies, 2 runs (16 atoms, 210 k-points, spin-polarised): 12 s (bands at 28 k-points) and 22 s (bands at 137 k-points) on 16 vCPUs (AMD EPYC).", "PBEsol+U DFPT permittivity and Born charges with their ground state (16 atoms, 210 k-points, further k-points of its own for the field's response, spin-polarised): 2.0 min on 16 vCPUs (AMD EPYC).", "phono3py and FourPhonon, phonon Boltzmann transport with three-phonon scattering and randomly sampled four-phonon processes, after a fit of force constants to given forces (8 atoms, 1,287 three-phonon q-points): 3.4 min on 16 vCPUs (AMD EPYC).", "Together these used 13 vCPU-hours."]}}